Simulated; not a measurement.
{"step": "Al(acac)Cl2* → AlCl2* + acac*", "abbreviations": {"acac": "acetylacetonate, C5H7O2"}, "face": "Al₃Sc(111)", "about": "Part of a network of reactions for the thermal atomic layer deposition of Al3Sc on itself. The slab was cut from the crystal at rev-vdW-DF2's lattice (a = 4.094 Å), and is 7.3 Å thick, with its lowest 50% of atoms held and Al and Sc outermost. In rev-vdW-DF2 it had the lowest surface energy of 9 endings of 5 low-index faces that aren't polar, each in its smallest cell, at chemical potentials midway between those of the film's equilibria with its two neighbouring solids. In rev-vdW-DF2's tests of this slab with Cl, CO and an adatom, a finer k-mesh than the energies' moved an energy of adsorption by up to 0.03 eV (2.3%), a wider cell (where the site was the same) by 0.04 eV (2.8%), and more held layers by 0.11 eV (7.6%), where the percentages are of those energies' mean size.", "method": "Plane-wave PAW DFT in our DFT code. rev-vdW-DF2 made the structures and vibrations, from starts that learned potentials proposed, and r²SCAN+rVV10, optB88-vdW and RPBE are single points on those structures. optB88-vdW is close kin to rev-vdW-DF2, so their agreement shows little, and RPBE has no dispersion, so it binds large fragments too weakly. A star marks what is adsorbed. Each fragment is alone in its cell on a clean face, where a film that grows is crowded and rough. Energies are electronic, with no zero-point energy unless they say so. The slab is Al84Sc28, with its lowest 56 atoms held, in a cell of 2.03 nm² by 25 Å, with a dipole correction. Its k-mesh is 2×2 shifted for structures and 2×2 shifted for energies, which are extrapolated from a Gaussian smearing of 0.2 eV. Each energy had a search for lower electronic states. rev-vdW-DF2's also tested for a magnet, and the other methods have spin only where it found one. Wavenumbers are with the slab held still, so by the reduced mass the stretch of a bond to one of its atoms is too low, by up to about half where that atom is much the lighter. Reactants and products are each at their lowest found, and apart, from runs that aren't among those timed here. Free molecules and solids were relaxed in rev-vdW-DF2 too, in cells and meshes of their own, and each method has one cutoff for them and the slab. Atoms count as bonded within 1.22 times the sum of their covalent radii plus 0.1 Å, and hollows of different stacking aren't told apart.", "search": "The learned potential PET-MAD began 32 scans, and refined the lowest, which it also tried at 24 other places. Another learned potential climbed from 32 copies of the lowest tops. DFT tried 4 of the lowest paths, and a lower one may exist. Moves between sites and conformers are taken to be faster than the step. One calculator jumped between all these structures, which is the likely cause of any warning on its trajectory's energy.", "known_errors": ["Against 15 barriers of small molecules on Ru, Rh, Ir and NiAl, derived from measurements (three are those of functionals that match molecular beams, one of them RPBE), the mean absolute error was 0.41 eV (46% of the mean size) in rev-vdW-DF2, 0.50 (55%) in r²SCAN+rVV10, 0.35 (39%) in optB88-vdW and 0.16 (18%) in RPBE. On average rev-vdW-DF2 put the 7 from the gas 0.56 eV (77%) too low, the 5 splittings on the surface 0.29 eV (31%) too low and the 3 recombinations 0.28 eV (22%) too high. In rev-vdW-DF2, 29 differences between them of over 0.2 eV (0.87 on average) were 58% off, and 86% had the right sign. So rev-vdW-DF2 missed our pass mark (0.2 eV and 25%, with differences under 50% off and 85% right in sign). RPBE met it. Trends between faces are barely tested. No measured case had a halogen, a precursor or a large ligand, or was on Mo or a silicide.", "In all 26 whole reactions that were checked against tabulated enthalpies (of metal halides, carbonyls and RuO₄), all four methods put the way from the gaseous precursor to the film too far uphill, by a mean 1.6 to 1.9 eV a molecule (47% to 57% of the mean size). Their spread doesn't show this error, and how it's shared among the steps is unknown.", "A random 162 steps were searched again on PET-MAD alone, about three times as hard and from another seed. In rev-vdW-DF2 its top was over 0.1 eV lower (about 14% of a typical barrier) in 24, and that much higher in 11. Only 10 of the lower ones were converged saddles that lead to the products, and those were at most 0.5 eV lower.", "As a test of the program alone, VASP made r²SCAN+rVV10 single points on the same structures for 1099 steps of smaller fragments without spin. Its barriers differed from our DFT code's by a mean 0.004 eV (0.6% of their mean size), and by at most 0.03."], "outcome": "The top is a saddle that was converged on DFT's forces, with a negative curvature along its mode. DFT relaxations from its two sides gave the structures before and after it. Those could stop at 0.05 eV/Å, so either may be a shelf and no true minimum.", "top_above_the_reactants_eV": {"rev-vdW-DF2": 0.69, "r²SCAN+rVV10": 0.78, "optB88-vdW": 0.75, "RPBE": 0.55, "range": "0.23 eV, 33% of their mean size (0.09 eV without RPBE)"}, "top_above_the_free_molecule_eV": {"rev-vdW-DF2": -1.2, "r²SCAN+rVV10": -1.14, "optB88-vdW": -1.29, "RPBE": 0.65, "range": "1.94 eV, 181% of their mean size (0.15 eV without RPBE)", "signs": "differ, but only by RPBE's"}, "reaction_energy_eV": {"rev-vdW-DF2": 0.39, "r²SCAN+rVV10": 0.44, "optB88-vdW": 0.48, "RPBE": -0.03, "range": "0.51 eV, 152% of their mean size (0.09 eV without RPBE)", "signs": "too near zero to tell"}, "rates": {"about": "By transition-state theory, at kT/h over the highest in free energy of the top and the two sides, with no tunnelling, diffusion or count of equivalent paths. Where two fragments meet, a constant is per site, and is to be multiplied by both coverages. The adsorbate's atoms vibrate harmonically on a rigid slab, with imaginary modes and those under 50 cm⁻¹ raised to that, which understates the entropy of what is loosely bound.", "°C": [200, 300, 400], "forward": {"rev-vdW-DF2_zero_point_change_to_the_top_eV": -0.04, "rev-vdW-DF2_prefactor_over_the_top_at_300_°C_per_s": "4.8e+13", "log10_rate_constant_per_s": {"rev-vdW-DF2": [6.7, 8.0, 8.9], "r²SCAN+rVV10": [5.7, 7.2, 8.2], "optB88-vdW": [6.0, 7.4, 8.4], "RPBE": [8.1, 9.1, 9.9], "range": [2.4, 1.9, 1.7], "range_without_RPBE": [1.0, 0.8, 0.7]}}, "backward": {"rev-vdW-DF2_zero_point_change_to_the_top_eV": -0.02, "rev-vdW-DF2_prefactor_over_the_top_at_300_°C_per_s": "1.2e+12", "log10_rate_constant_per_s": {"rev-vdW-DF2": [9.2, 9.8, 10.1], "r²SCAN+rVV10": [8.8, 9.4, 9.8], "optB88-vdW": [9.5, 10.0, 10.3], "RPBE": [6.1, 7.2, 7.9], "range": [3.4, 2.8, 2.4], "range_without_RPBE": [0.7, 0.6, 0.5]}}, "from_the_gas": {"about": "Of an ideal gas that is trapped at every collision, and then either leaves or takes this step, on 15 sites a nm².", "collisions_per_site_and_s_at_10_Pa": [5800.0, 5200.0, 4800.0], "log10_chance_per_collision": {"rev-vdW-DF2": [0.0, 0.0, 0.0], "r²SCAN+rVV10": [0.0, 0.0, 0.0], "optB88-vdW": [0.0, 0.0, 0.0], "RPBE": [-12.3, -11.0, -10.1], "range": [12.3, 11.0, 10.1], "range_without_RPBE": [0.0, 0.0, 0.0]}}}, "in_rev-vdW-DF2": {"apart": {"Al(acac)Cl2*": "Al to 2 Al and 1 Sc; O to 2 Al and 1 Sc; O to 1 Al and 1 Sc; Cl to 1 Sc", "AlCl2*": "Al to 2 Al and 1 Sc; Cl to 1 Sc", "acac*": "O to 1 Al and 1 Sc (×2)"}, "along_the_path": {"before": {"eV_against_the_top_on_the_structures_mesh": -0.55, "parting_Al1–C6_Å": 2.11, "bonded": "Al to 2 Al and 1 Sc; O to 2 Al and 1 Sc; O to 1 Al and 1 Sc; Cl to 1 Sc"}, "top": {"eV_against_the_top_on_the_structures_mesh": 0.0, "parting_Al1–C6_Å": 2.87, "bonded": "Al to 2 Al and 1 Sc; O to 1 Al and 1 Sc (×2); Cl to 1 Sc"}, "after": {"eV_against_the_top_on_the_structures_mesh": -0.31, "parting_Al1–C6_Å": 4.17, "bonded": "Al to 2 Al and 1 Sc; O to 1 Al and 1 Sc (×2); Cl to 1 Sc"}}, "at_the_top": {"bonds_to_the_slab_Å": {"Al1–Al(s)": [2.57, 2.86], "Al1–Sc(s)": [3.06], "O7–Al(s)": [1.89], "O7–Sc(s)": [2.14], "O15–Al(s)": [1.94], "O15–Sc(s)": [2.15], "Cl17–Sc(s)": [2.66]}, "own_bonds_Å": {"C2–C6": 1.5, "C6–O7": 1.36, "C6–C8": 1.41, "C8–C10": 1.38, "C10–C11": 1.49, "C10–O15": 1.35, "Al1–Cl16": 2.14, "Al1–Cl17": 2.25}, "bader_charge_e": -2.2, "bader_charges_e": {"Al1": 1.08, "C2": 0.02, "C6": 0.42, "O7": -1.39, "C8": -0.02, "C10": 0.53, "C11": 0.02, "O15": -1.38, "Cl16": -0.81, "Cl17": -0.83}, "work_function_eV": {"clean": 4.43, "with_it": 4.29}, "d_band_centre_of_the_bonded_atoms_when_clean_eV": 1.96, "largest_move_of_a_slab_atom_Å": 0.32, "wavenumbers_cm-1": "197i 47 50 56 71 86 109 112 124 145 168 178 185 190 205 219 266 300 352 367 429 448 493 513 531 635 808 869 902 967 997 1003 1010 1113 1212 1261 1331 1356 1359 1403 1407 1418 1435 1527 2874 2879 2926 2928 3042 3049 3100", "structure_Å": "Al1 0.00 0.00 2.10; C2 -3.12 -0.26 3.32; H3 -4.21 -0.18 3.49; H4 -2.61 -0.34 4.29; H5 -2.94 -1.20 2.76; C6 -2.67 0.94 2.55; O7 -3.24 1.01 1.31; C8 -2.25 2.13 3.19; H9 -1.94 2.03 4.23; C10 -2.23 3.40 2.65; C11 -1.81 4.62 3.39; H12 -1.51 4.39 4.42; H13 -0.96 5.10 2.86; H14 -2.63 5.36 3.41; O15 -2.56 3.62 1.36; Cl16 0.07 -1.41 3.71; Cl17 1.42 1.67 2.62; Sc(s) 1.70 1.42 -0.01; Al(s) 1.23 -1.48 -0.02; Al(s) -0.99 0.37 -0.25; Sc(s) -3.79 -0.47 -0.13; Al(s) -3.30 2.41 0.04; Sc(s) -2.66 5.21 -0.09"}}, "notes": ["Whatever has over nine atoms other than H is in a wider cell than the rest. Each energy is taken against its own cell's clean slab.", "No barrier was sought between the gas and its adsorbed state."], "run_times": ["a search for a fragment's poses with the learned potential PET-MAD (129 atoms): 1,414 s on 16 vCPUs (AMD EPYC).", "a search for a step's saddles with the learned potential PET-MAD (129 atoms): 791 s on 16 vCPUs (Intel Xeon).", "rev-vdW-DF2 search for a saddle and its ends in our DFT code, with the learned potential PET-MAD choosing the steps, 2 runs (129 atoms): 897 to 1,398 s each on 16 vCPUs (AMD EPYC).", "rev-vdW-DF2 relaxation of a slab in our DFT code (112 atoms): 53 s on 16 vCPUs (AMD EPYC).", "rev-vdW-DF2 single point on a slab in our DFT code, with a search for lower electronic states, 3 runs (112 to 129 atoms): 30 to 324 s each on 16 vCPUs (AMD EPYC, Intel Xeon).", "r²SCAN+rVV10 single point on a slab in our DFT code, with a search for lower electronic states, 2 runs (112 to 129 atoms): 108 to 126 s each on 16 vCPUs (AMD EPYC).", "optB88-vdW single point on a slab in our DFT code, with a search for lower electronic states, 2 runs (112 to 129 atoms): 43 to 52 s each on 16 vCPUs (AMD EPYC).", "RPBE single point on a slab in our DFT code, with a search for lower electronic states, 2 runs (112 to 129 atoms): 31 to 59 s each on 16 vCPUs (AMD EPYC, Intel Xeon).", "searches for saddles and their ends with a learned potential, and not DFT (129 atoms): 10 s on one shared H100.", "rev-vdW-DF2 force constants of an adsorbate by finite differences in our DFT code, 3 runs (129 atoms): 1,287 to 2,255 s each on 16 vCPUs (AMD EPYC, Intel Xeon)."]}